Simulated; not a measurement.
{"formula": "Hf2Zr4Al3N3", "space_group": "C2/c", "property": "electric field gradients and quadrupole couplings", "method": {"name": "r²SCAN", "program": "dft", "known_error": "In our tests on 74 crystals, 83 quadrupole couplings of various elements lay typically 10% from the measured ones, and within 25% four times in five, though small ones can be far off."}, "notes": ["The gradients are for atoms at rest. Vzz is the tensor's principal value of largest size. A coupling is the size of eQVzz/h, for the isotope's tabulated quadrupole moment Q (Stone, IAEA, INDC(NDS)-0833, 2021). A site's number counts its element's sites in the structure's order.", "Spin–orbit coupling is left out, which can move the gradients at and beside Hf. In our tests it moved some heavy elements' by next to nothing, and Bi's in Bi₂Se₃ by over half."], "caution": "Some of these results are doubtful; see the notes after them.", "values": {"sites": {"Hf": {"Vzz_1e21_V_per_m2": 5.96, "asymmetry": 0.17, "isotope": "177Hf", "quadrupole_coupling_size_MHz": 486, "highest_NQR_line_MHz": 104}, "Zr1": {"Vzz_1e21_V_per_m2": 3.29, "asymmetry": 0.16, "isotope": "91Zr", "quadrupole_coupling_size_MHz": 14.0, "highest_NQR_line_MHz": 4.18}, "Zr2": {"Vzz_1e21_V_per_m2": 3.27, "asymmetry": 0.16, "isotope": "91Zr", "quadrupole_coupling_size_MHz": 13.9, "highest_NQR_line_MHz": 4.15}, "Al1": {"Vzz_1e21_V_per_m2": -4.73, "asymmetry": 0.16, "Vzz_axis": "at 37° to its shortest bond (to Hf)", "isotope": "27Al", "quadrupole_coupling_size_MHz": 16.8, "highest_NQR_line_MHz": 5.0}, "Al2": {"Vzz_1e21_V_per_m2": -4.73, "asymmetry": 0.15, "Vzz_axis": "at 37° to its shortest bond (to Hf)", "isotope": "27Al", "quadrupole_coupling_size_MHz": 16.8, "highest_NQR_line_MHz": 5.01}, "N1": {"Vzz_1e21_V_per_m2": -0.15, "asymmetry": 0.68, "isotope": "14N", "quadrupole_coupling_size_MHz": 0.072, "highest_NQR_line_MHz": 0.067}, "N2": {"Vzz_1e21_V_per_m2": -0.14, "asymmetry": 0.56, "isotope": "14N", "quadrupole_coupling_size_MHz": 0.067, "highest_NQR_line_MHz": 0.059}}}, "structure": {"cell": {"a": 9.67, "b": 5.584, "c": 14.701, "beta": 102.68}, "sites": [["Hf", "8f", 0.0554, 0.0842, 0.9135], ["Zr", "8f", 0.1136, 0.4184, 0.0906], ["Zr", "8f", 0.2189, 0.4158, 0.4094], ["Al", "4e", 0, 0.5984, 0.25], ["Al", "8f", 0.1591, 0.0759, 0.2496], ["N", "4c", 0.25, 0.25, 0], ["N", "8f", 0.0818, 0.2455, 0.5]], "relaxed_in": "r²SCAN", "starting_structure": "a calculated one from the Open Quantum Materials Database"}, "ground_state": {"method": "r²SCAN", "program": "dft", "energy_above_hull_meV_per_atom": 64, "magnetic_order": "none"}, "notes_on_the_results": {"notes": ["By Löwdin's projections, Al1's p orbital along the axis of Vzz holds 1.02 electrons, and the two across it 0.66 each on average; Al2's p orbital along the axis of Vzz holds 1.03 electrons, and the two across it 0.66 each on average. These counts move charge from anions to cations, so they compare only between sites with like neighbours, and to about 0.03 electron. In our tests such counts followed large changes of a gradient, but not always those of about 10%.", "At Hf, Zr1, Zr2, N1 and N2, a coarser mesh of k-points may change the gradient by up to a quarter, or by 0.04 × 10²¹ V/m² where it is small."]}, "run_times": {"this_property": ["r²SCAN single point with electric field gradients, 2 runs (24 atoms): 38 s (243 k-points) and 63 s (540 k-points) on 16 vCPUs (Intel Xeon).", "r²SCAN single point (24 atoms, 243 k-points): 47 s on 16 vCPUs (Intel Xeon).", "Together these used 39 vCPU-minutes."]}}